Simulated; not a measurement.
{"material": "amorphous SiO₂/largely crystalline HfO₂ with an oxide layer of Ti, at 10.9×10¹⁴ cations/cm²", "family": "thinner and thicker dipole layers between amorphous silica and largely crystalline hafnia", "design": {"dopant": "Ti", "codopant": null, "share": 50, "cations": 12}, "added_cations_1e14_per_cm2": {"Ti": 10.88}, "method": "Learned potentials made this structure. NEP89 quenched the two films, and PET-MAD relaxed them, and then, with every mass set to 25 u, melted the middle of the stack at 5000 K, held it at 3200 K for 4.5 ps, cooled it to 1400 K in 9 ps and then to 100 K, and relaxed it. r²SCAN at 500 eV (PAW, Γ point, dipole correction) then relaxed it for up to 12 steps, towards 0.12 eV/Å. Atoms tagged 0 stayed where the potentials put them, and those tagged 2 moved as one body. The undoped stacks' and crystalline oxides' values were calculated beforehand in the DFT code, with the same PAW files. A threshold shift is the vacuum step of a blank, which is the same stack with a layer of HfO₂, less this stack's. The blank's layer has as many cations as this one. What HSE06 adds to the blank is taken from a blank with eight. No cell was tested for whether bonds still join the silica to the hafnia.", "check_against_measurements": "At this dose the method failed its check. With La, Al and Y, mean shifts from the blank were 0.37 V off, where predicting no shift gives 0.29, though the three came out in the measured order. From the stack with no layer, which wasn't the check's zero, they were 0.20 V off. The measured values were interpolated or scaled from other doses, and the other elements and quantities are unchecked at this one. Measured with Ti alone, in other stacks: about +0.25 V for 1 nm of its oxide (Maeng et al., Applied Physics Letters 96, 082905, 2010).", "limits": "There is no silicon channel, gate metal or fixed charge, and the layer was put at the interface by hand. The potentials have no explicit long-range electrostatics. PET-MAD's energies favour large dipoles more than r²SCAN's do, so it probably exaggerates differences between layers. The slab's free faces can set its gap. The melt's height is fixed by an assumed volume for each oxide, which the added thickness mostly repeats.", "note": "This is one small glass. Its step scatters from glass to glass by 0.6 to 1.2 V, depending on the layer, so only the mean of many is a prediction. A state's shares are as the DFT code divides it among the atoms, and another division would give other shares.", "zero_of_the_shifts": "The blank only adds HfO₂ to HfO₂, which should shift nothing, yet its vacuum step lies 0.41 ± 0.05 V from that of the stack with no layer, for an unknown cause. So the zero of these shifts is unsure by about that much, and those from the blank were mostly more negative than the measured ones. This layer's mean shift is negative from the blank and positive from the stack with no layer, so the calculation doesn't show which way it moves a threshold.", "threshold_shift_of_all_cells_V": {"mean": -0.198, "standard_error": 0.073, "cells": 126, "mean_from_the_stack_with_no_layer": 0.211}, "r2SCAN": {"vacuum_step_hafnia_less_silica_eV": -1.486, "slab_gap_eV": 3.189, "highest_filled_state_shares": {"Si": 0.0, "O": 0.95, "Hf": 0.02, "Ti": 0.03}, "lowest_empty_state_shares": {"Si": 0.01, "O": 0.22, "Hf": 0.0, "Ti": 0.76}, "threshold_shift_V": -0.24, "largest_force_left_eV_per_angstrom": 0.07, "dopants": {"Ti": {"effective_coordination_number": 4.65, "oxygen_bond_angstrom": 1.893, "share_of_its_oxygens_on_Si": 0.23, "share_of_its_oxygens_on_Hf": 0.58}}, "Si_O_Si_bridges": 43, "oxygens_on_one_Si": 10, "O_O_bonds": 0}, "structure_from_the_learned_potentials": {"cell_angstrom": [10.5, 10.5, 30.0], "elements": "Si Si O O O O Si Si O Si Si Si O O Si O O O O O Si Si Si O Si Si O O Si Si O Si O O O O O Si Si O O O O O O O O O O O Si O Si O O O Si O O O Si O O O O O O O O Si Si O O O O O O O O Hf Hf O Hf Hf O O Hf O O Hf Hf O O O Hf O O O O O O O Hf O O Hf Hf Hf Hf O O Hf Hf O O O Hf Hf O O O O O O Hf O O Hf Hf O O O O Hf O O Hf O O O Hf O Hf O Ti O O O O O Ti O Ti Ti O O Ti O O Ti O O O Ti O O O Ti Ti O Ti O O Ti O O O O Ti O", "tags": "010100010111011111010101011000001110111100011011101101011010000110011010122222112222222112211212121211111112222112212221112122121212211111221111111111111111111111111111111111111111", "positions_angstrom": [[0.085, 1.847, 6.227], [0.924, 7.99, 9.218], [5.733, 1.923, 8.89], [3.427, 0.634, 19.356], [9.48, 2.924, 5.596], [9.494, 8.159, 6.167], [8.336, 3.964, 6.223], [9.717, 8.903, 11.428], [6.788, 7.422, 5.937], [3.416, 4.508, 10.993], [6.955, 2.014, 10.006], [1.842, 0.542, 14.493], [6.843, 3.628, 5.648], [3.696, 8.304, 11.969], [4.761, 7.431, 11.113], [4.312, 5.861, 10.992], [5.617, 4.172, 14.927], [8.832, 8.058, 12.566], [8.656, 5.58, 6.118], [6.213, 7.632, 11.814], [0.212, 9.227, 6.518], [0.422, 4.131, 11.147], [4.4, 2.756, 8.495], [0.914, 3.242, 12.392], [8.275, 7.118, 6.599], [8.791, 7.12, 9.588], [0.715, 8.545, 10.785], [4.267, 8.167, 5.156], [3.259, 9.254, 5.906], [3.869, 7.798, 8.274], [1.657, 8.867, 5.795], [5.261, 3.991, 5.909], [8.279, 1.414, 13.443], [7.893, 6.039, 10.351], [2.653, 6.91, 13.876], [4.216, 2.88, 5.284], [2.255, 9.696, 13.709], [6.817, 0.875, 12.88], [8.048, 4.772, 11.327], [3.738, 3.455, 9.79], [1.594, 2.156, 5.678], [10.28, 0.24, 6.031], [2.362, 7.375, 8.702], [4.781, 7.998, 9.595], [9.786, 10.402, 11.974], [8.092, 7.309, 8.219], [8.348, 1.577, 9.295], [3.872, 3.719, 12.371], [7.329, 3.513, 10.58], [3.715, 9.208, 7.476], [9.63, 0.492, 13.48], [8.74, 8.633, 10.173], [5.203, 6.975, 5.835], [7.25, 4.896, 12.721], [8.313, 3.641, 7.803], [6.843, 9.769, 13.213], [7.229, 8.193, 12.968], [0.012, 2.103, 7.829], [10.352, 6.741, 9.255], [4.516, 6.73, 7.275], [3.172, 1.799, 5.955], [5.078, 5.465, 5.209], [3.427, 1.845, 7.566], [9.617, 4.893, 11.749], [10.223, 3.46, 9.842], [3.462, 0.288, 5.399], [4.916, 3.97, 7.521], [2.862, 1.821, 14.354], [6.67, 1.044, 11.265], [9.313, 2.744, 8.697], [3.224, 8.378, 13.521], [0.502, 9.185, 8.137], [0.572, 2.466, 20.956], [4.33, 4.28, 23.031], [1.854, 2.524, 24.789], [4.663, 6.029, 24.843], [9.913, 2.522, 24.844], [1.854, 6.027, 24.79], [7.382, 2.456, 17.047], [7.289, 0.46, 17.351], [3.22, 9.526, 23.316], [7.103, 9.528, 24.788], [5.808, 7.775, 24.418], [0.556, 4.272, 24.419], [4.33, 0.777, 23.032], [1.802, 7.777, 22.831], [0.555, 7.773, 24.418], [4.692, 2.744, 17.001], [5.626, 9.511, 20.985], [0.559, 0.772, 24.419], [8.471, 9.525, 23.316], [2.578, 6.07, 21.263], [5.923, 0.22, 18.822], [9.583, 0.774, 23.031], [4.135, 2.63, 18.958], [7.053, 7.773, 22.831], [8.142, 7.759, 18.976], [1.854, 9.525, 24.789], [0.554, 9.687, 20.829], [7.104, 6.028, 24.791], [0.391, 0.871, 18.964], [3.048, 9.491, 21.156], [6.684, 4.175, 20.693], [9.127, 10.01, 17.32], [1.079, 5.404, 16.979], [9.688, 9.448, 19.336], [1.901, 4.221, 20.74], [3.219, 6.029, 23.316], [5.805, 0.775, 24.419], [4.662, 9.526, 24.843], [7.1, 2.525, 24.788], [1.719, 7.887, 20.776], [7.757, 7.051, 17.028], [9.913, 6.023, 24.841], [1.803, 4.276, 22.833], [5.47, 7.928, 19.043], [8.47, 2.523, 23.317], [8.47, 6.024, 23.316], [4.66, 2.529, 24.844], [8.227, 9.445, 21.048], [3.056, 2.544, 21.104], [5.659, 2.379, 20.512], [9.58, 4.271, 23.032], [8.133, 2.448, 21.264], [3.22, 2.528, 23.316], [7.052, 0.775, 22.832], [10.432, 7.398, 20.035], [5.805, 4.277, 24.42], [9.531, 2.624, 19.702], [7.05, 4.277, 22.833], [8.205, 4.21, 19.491], [1.803, 0.778, 22.831], [9.581, 7.774, 23.029], [6.825, 7.765, 20.64], [3.366, 6.551, 16.922], [5.661, 5.967, 20.552], [6.876, 0.72, 20.693], [0.494, 5.063, 14.624], [4.331, 7.778, 23.03], [9.913, 9.523, 24.843], [1.792, 0.813, 20.639], [8.181, 6.134, 21.164], [4.613, 6.062, 18.631], [3.02, 7.775, 19.216], [4.341, 3.03, 13.969], [3.283, 4.519, 19.262], [0.555, 1.25, 13.744], [9.311, 7.621, 15.952], [6.745, 8.823, 16.769], [1.833, 4.907, 10.803], [1.283, 3.407, 14.18], [5.813, 0.495, 15.911], [2.413, 8.157, 17.373], [6.146, 3.746, 16.891], [0.143, 4.717, 19.961], [6.082, 5.874, 17.094], [9.338, 5.928, 19.621], [1.454, 7.928, 15.807], [2.261, 2.484, 18.001], [4.398, 9.484, 19.556], [4.486, 8.684, 14.489], [0.406, 2.849, 15.696], [3.803, 9.374, 17.287], [2.087, 5.957, 15.382], [1.382, 0.294, 16.043], [2.871, 4.299, 14.788], [8.36, 0.872, 19.275], [6.971, 5.368, 14.402], [10.142, 4.57, 16.48], [5.599, 1.767, 13.495], [5.178, 9.382, 16.01], [6.976, 7.236, 14.29], [0.748, 8.825, 18.027], [10.334, 9.019, 16.135], [5.669, 4.154, 18.756], [10.043, 3.099, 17.812], [9.616, 9.881, 14.629], [8.211, 5.02, 15.613], [0.883, 1.766, 17.311], [9.168, 5.741, 17.796]]}, "structure_after_r2SCAN": {"cell_angstrom": [10.5, 10.5, 30.0], "elements": "Si Si O O O O Si Si O Si Si Si O O Si O O O O O Si Si Si O Si Si O O Si Si O Si O O O O O Si Si O O O O O O O O O O O Si O Si O O O Si O O O Si O O O O O O O O Si Si O O O O O O O O Hf Hf O Hf Hf O O Hf O O Hf Hf O O O Hf O O O O O O O Hf O O Hf Hf Hf Hf O O Hf Hf O O O Hf Hf O O O O O O Hf O O Hf Hf O O O O Hf O O Hf O O O Hf O Hf O Ti O O O O O Ti O Ti Ti O O Ti O O Ti O O O Ti O O O Ti Ti O Ti O O Ti O O O O Ti O", "tags": "010100010111011111010101011000001110111100011011101101011010000110011010122222112222222112211212121211111112222112212221112122121212211111221111111111111111111111111111111111111111", "positions_angstrom": [[0.085, 1.847, 6.227], [0.916, 7.981, 9.216], [5.733, 1.923, 8.89], [3.236, 0.526, 19.35], [9.48, 2.924, 5.596], [9.494, 8.159, 6.167], [8.336, 3.964, 6.223], [9.673, 8.831, 11.453], [6.788, 7.422, 5.937], [3.386, 4.481, 10.992], [6.955, 1.966, 9.997], [1.734, 0.476, 14.491], [6.843, 3.628, 5.648], [3.642, 8.262, 11.954], [4.725, 7.397, 11.11], [4.281, 5.83, 10.989], [5.519, 4.033, 14.907], [8.786, 7.982, 12.595], [8.656, 5.58, 6.118], [6.176, 7.556, 11.815], [0.212, 9.227, 6.518], [0.401, 4.088, 11.165], [4.4, 2.756, 8.495], [0.898, 3.134, 12.355], [8.275, 7.118, 6.599], [8.788, 7.069, 9.578], [0.676, 8.507, 10.795], [4.267, 8.167, 5.156], [3.259, 9.254, 5.906], [3.869, 7.798, 8.274], [1.657, 8.867, 5.795], [5.261, 3.991, 5.909], [8.183, 1.36, 13.434], [7.918, 5.952, 10.32], [2.517, 6.857, 13.832], [4.216, 2.88, 5.284], [2.132, 9.627, 13.693], [6.743, 0.792, 12.843], [8.034, 4.714, 11.333], [3.716, 3.442, 9.784], [1.594, 2.156, 5.678], [10.28, 0.24, 6.031], [2.362, 7.375, 8.702], [4.772, 7.982, 9.601], [9.705, 10.336, 11.984], [8.092, 7.309, 8.219], [8.358, 1.563, 9.289], [3.828, 3.68, 12.367], [7.314, 3.447, 10.614], [3.715, 9.208, 7.476], [9.529, 0.435, 13.479], [8.698, 8.562, 10.203], [5.203, 6.975, 5.835], [7.184, 4.871, 12.696], [8.313, 3.641, 7.803], [6.779, 9.693, 13.203], [7.176, 8.117, 12.976], [0.012, 2.103, 7.829], [10.354, 6.722, 9.233], [4.516, 6.73, 7.275], [3.172, 1.799, 5.955], [5.078, 5.465, 5.209], [3.427, 1.845, 7.566], [9.59, 4.811, 11.805], [10.202, 3.476, 9.836], [3.462, 0.288, 5.399], [4.916, 3.97, 7.521], [2.772, 1.736, 14.326], [6.651, 0.96, 11.228], [9.313, 2.744, 8.697], [3.116, 8.32, 13.488], [0.502, 9.185, 8.137], [0.349, 2.346, 20.918], [4.072, 4.155, 23.005], [1.596, 2.4, 24.763], [4.405, 5.905, 24.817], [9.654, 2.398, 24.817], [1.596, 5.902, 24.763], [7.17, 2.338, 17.01], [7.098, 0.336, 17.342], [2.962, 9.402, 23.29], [6.844, 9.404, 24.761], [5.55, 7.651, 24.391], [0.298, 4.147, 24.392], [4.072, 0.653, 23.006], [1.544, 7.653, 22.804], [0.297, 7.649, 24.391], [4.449, 2.62, 17.001], [5.399, 9.395, 20.971], [0.3, 0.648, 24.392], [8.213, 9.401, 23.29], [2.337, 5.947, 21.249], [5.732, 0.084, 18.812], [9.324, 0.65, 23.005], [3.929, 2.539, 18.978], [6.795, 7.648, 22.804], [7.926, 7.629, 18.946], [1.596, 9.4, 24.763], [0.338, 9.57, 20.788], [6.846, 5.904, 24.764], [0.18, 0.751, 18.927], [2.818, 9.361, 21.123], [6.482, 4.062, 20.663], [8.943, 9.901, 17.299], [0.921, 5.334, 16.931], [9.479, 9.316, 19.313], [1.678, 4.106, 20.706], [2.961, 5.904, 23.29], [5.547, 0.651, 24.392], [4.404, 9.401, 24.816], [6.842, 2.4, 24.762], [1.502, 7.756, 20.746], [7.588, 6.95, 16.982], [9.655, 5.899, 24.814], [1.544, 4.152, 22.807], [5.264, 7.811, 19.022], [8.211, 2.398, 23.291], [8.212, 5.899, 23.289], [4.402, 2.405, 24.818], [8.0, 9.326, 21.016], [2.831, 2.43, 21.079], [5.447, 2.262, 20.494], [9.322, 4.147, 23.006], [7.913, 2.335, 21.23], [2.962, 2.404, 23.29], [6.794, 0.651, 22.805], [10.217, 7.278, 20.005], [5.547, 4.153, 24.393], [9.313, 2.513, 19.664], [6.792, 4.153, 22.807], [7.992, 4.097, 19.446], [1.545, 0.654, 22.805], [9.323, 7.65, 23.002], [6.603, 7.646, 20.614], [3.213, 6.446, 16.878], [5.456, 5.85, 20.518], [6.658, 0.598, 20.666], [0.394, 4.987, 14.563], [4.073, 7.653, 23.003], [9.654, 9.399, 24.816], [1.567, 0.698, 20.597], [7.954, 6.006, 21.139], [4.423, 5.951, 18.598], [2.808, 7.621, 19.19], [4.26, 2.923, 13.939], [3.111, 4.439, 19.278], [0.445, 1.196, 13.759], [9.15, 7.532, 15.924], [6.577, 8.727, 16.772], [1.802, 4.882, 10.837], [1.198, 3.336, 14.161], [5.606, 0.384, 15.926], [2.225, 8.037, 17.361], [5.913, 3.598, 16.874], [-0.073, 4.593, 19.921], [5.94, 5.741, 17.057], [9.116, 5.806, 19.585], [1.297, 7.839, 15.781], [2.01, 2.436, 18.137], [4.182, 9.373, 19.535], [4.365, 8.593, 14.479], [0.341, 2.79, 15.706], [3.617, 9.255, 17.322], [1.952, 5.884, 15.321], [1.283, 0.235, 16.045], [2.765, 4.222, 14.776], [8.148, 0.76, 19.247], [6.856, 5.286, 14.378], [10.0, 4.475, 16.438], [5.506, 1.657, 13.452], [4.988, 9.267, 16.037], [6.875, 7.162, 14.298], [0.552, 8.707, 17.992], [10.171, 8.921, 16.124], [5.47, 4.033, 18.735], [9.83, 2.984, 17.763], [9.505, 9.826, 14.628], [8.146, 4.948, 15.521], [0.707, 1.685, 17.315], [8.998, 5.642, 17.758]]}, "run_times": ["melt and quench of 2 cells with the learned potential PET-MAD, 64 runs (180 atoms): 2,387 to 5,662 s each on 4 vCPUs (AMD EPYC, Intel Xeon).", "r²SCAN relaxation, 128 runs (180 atoms): 97 to 650 s each on 16 vCPUs (AMD EPYC, Intel Xeon).", "HSE06 single point, 4 runs (180 atoms): 464 to 600 s each on 16 vCPUs (AMD EPYC)."]}